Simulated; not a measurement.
{"formula": "YMgRhIn3", "space_group": "Pmma", "property": "electric field gradients and quadrupole couplings", "method": {"name": "r²SCAN", "program": "dft", "known_error": "In our tests on 74 crystals, 83 quadrupole couplings of various elements lay typically 10% from the measured ones, and within 25% four times in five, though small ones can be far off."}, "notes": ["The gradients are for atoms at rest. Vzz is the tensor's principal value of largest size. A coupling is the size of eQVzz/h, for the isotope's tabulated quadrupole moment Q (Stone, IAEA, INDC(NDS)-0833, 2021). A site's number counts its element's sites in the structure's order.", "Spin–orbit coupling is left out, which can move the gradients at and beside In. In our tests it moved some heavy elements' by next to nothing, and Bi's in Bi₂Se₃ by over half."], "caution": "Some of these results are doubtful; see the notes after them.", "structure": {"cell": {"a": 8.371, "b": 4.255, "c": 7.295}, "sites": [["Y", "2e", 0.25, 0, 0.3987], ["Mg", "2a", 0, 0, 0], ["Rh", "2e", 0.25, 0, 0.7931], ["In", "2f", 0.25, 0.5, 0.0588], ["In", "4j", 0.056, 0.5, 0.6909]], "relaxed_in": "r²SCAN", "starting_structure": "a calculated one, made by putting other elements into a structure from the Materials Project or the Crystallography Open Database and relaxing it with the learned potential PET-OMat"}, "values": {"sites": {"Y": {"Vzz_1e21_V_per_m2": -6.04, "asymmetry": 0.68}, "Mg": {"Vzz_1e21_V_per_m2": -2.99, "asymmetry": 0.0, "isotope": "25Mg", "quadrupole_coupling_size_MHz": 14.4, "highest_NQR_line_MHz": 4.31}, "Rh": {"Vzz_1e21_V_per_m2": -2.38, "asymmetry": 0.24}, "In1": {"Vzz_1e21_V_per_m2": -9.23, "asymmetry": 0.61, "Vzz_axis": "along b", "isotope": "115In", "quadrupole_coupling_size_MHz": 172, "highest_NQR_line_MHz": 27.8}, "In2": {"Vzz_1e21_V_per_m2": -9.0, "asymmetry": 0.65, "Vzz_axis": "along b", "isotope": "115In", "quadrupole_coupling_size_MHz": 168, "highest_NQR_line_MHz": 27.0}}}, "ground_state": {"method": "r²SCAN", "program": "dft", "energy_above_hull_meV_per_atom": 0, "magnetic_order": "none"}, "notes_on_the_results": {"notes": ["By Löwdin's projections, In1's p orbital along the axis of Vzz holds 1.02 electrons, and the two across it 0.78 each on average; In2's p orbital along the axis of Vzz holds 0.93 electrons, and the two across it 0.74 each on average. These counts move charge from anions to cations, so they compare only between sites with like neighbours, and to about 0.03 electron. In our tests such counts followed large changes of a gradient, but not always those of about 10%.", "At Y, Mg and Rh, a coarser mesh of k-points may change the gradient by up to a quarter, or by 0.04 × 10²¹ V/m² where it is small."]}, "run_times": {"this_property": ["r²SCAN single point with electric field gradients, 2 runs (12 atoms): 11 s (360 k-points) and 19 s (720 k-points) on 16 vCPUs (AMD EPYC).", "r²SCAN single point (12 atoms, 360 k-points): 14 s on 16 vCPUs (AMD EPYC).", "Together these used 12 vCPU-minutes."]}}